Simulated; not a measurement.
{"formula": "La2Zr2O7", "space_group": "Fd-3m", "property": "relaxed structure and ground state", "method": {"name": "PBEsol", "program": "dft", "in_general": "The crystal is relaxed with density functional theory in a plane-wave PAW code, using PBEsol, a GGA functional, with spin. DFT starts from a learned potential's guess (PET-MAD or PET-OMat) where that lies near the starting structure, and from the starting structure too where the guess goes far. A few collinear magnetic orders are tried wherever a moment survives, and the relaxation keeps the starting symmetry unless such an order lowers it. All this is at 0 K, for perfectly ordered crystals, without zero-point energy, spin–orbit coupling, a Hubbard U or long-range dispersion forces."}, "values": {"volume_Å3_per_atom": 14.07, "density_g_per_cm3": 6.14, "formation_energy_eV_per_atom": -3.566, "band_gap_eV": 3.89, "least_direct_gap_eV": 3.89, "magnetic_order": "none"}, "structure": {"origin_choice": 2, "cell": {"a": 10.737}, "sites": [["La", "16c", 0, 0, 0], ["Zr", "16d", 0.5, 0.5, 0.5], ["O", "8a", 0.125, 0.125, 0.125], ["O", "48f", 0.4172, 0.125, 0.125]], "relaxed_in": "PBEsol", "starting_structure": "a measured one from the Crystallography Open Database", "before_relaxation": {"space_group": "Fd-3m", "origin_choice": 2, "cell": {"a": 10.786}, "sites": [["La", "16c", 0, 0, 0], ["Zr", "16d", 0.5, 0.5, 0.5], ["O", "8a", 0.125, 0.125, 0.125], ["O", "48f", 0.42, 0.125, 0.125]]}}, "measured": ["Measured at an unlisted temperature: a = 10.786 Å (Deiseroth and Müller-Buschbaum, Zeitschrift für anorganische und allgemeine Chemie, 1970; COD 2002248). The relaxed volume is 1.4% smaller. In the measured cell, the relaxed fractional coordinates put every atom within 0.03 Å of its measured place."], "notes_on_the_results": {"notes": ["Relaxed La₂Zr₂O₇: space group Fd-3m, 22 atoms in the primitive cell, 14.07 Å³ per atom, 6.14 g/cm³", "Neighbours: La has 8 O (2 at 2.32 and 6 at 2.61 Å, the nearest two 180° apart). Zr has 6 O at 2.10 Å [ZrO₆ octahedron, angles 82 to 98°]. O1 has 4 La at 2.32 Å. O2 has 2 Zr at 2.10 Å (130° apart) and 2 La at 2.61 Å. The shortest La–La distance is 3.80 Å, La–Zr 3.80 Å and Zr–Zr 3.80 Å.", "Formation energy: −3.566 eV per atom, from double hcp La (space group P6_3/mmc), hcp Zr (space group P6_3/mmc) and O₂ molecules.", "Magnetism: no moments survive from a start with parallel spins.", "Band gap (PBEsol): 3.89 eV, direct, at Γ."]}, "run_times": {"this_calculation": ["PBEsol single point, 2 runs (22 atoms): 6 s (3×3×3 k-mesh, spin-polarised) and 6 s (5×5×5 k-mesh) on 4 vCPUs (AMD EPYC).", "PBEsol relaxation (22 atoms, 3×3×3 k-mesh, 6 steps): 7 s on 4 vCPUs (AMD EPYC).", "PBEsol single point with band energies, 2 runs (22 atoms, 3×3×3 k-mesh): 8 s (bands at 5 k-points) and 9 s (bands at 20 k-points) on 4 vCPUs (AMD EPYC).", "Together these used 2.4 vCPU-minutes."]}}